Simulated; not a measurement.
{"formula": "Cd4BeSe5", "space_group": "I-4", "property": "band gap", "method": {"name": "HSE06, without phonons or spin–orbit coupling, but for the values that name the coupling", "program": "dft", "known_error": "In our tests on 150 semiconductors to which it gave 1 to 4 eV, HSE06 missed the measured gap by 0.3 eV on average, and was up to about 1 eV too narrow in ionic ones."}, "notes": ["The change that spin–orbit coupling makes to the gap is from HSE06 made self-consistent with it.", "In our tests on 16 gaps under 4 eV, HSE06 with the coupling was 0.2 eV narrower than measured on average, and it can be 1 eV narrower in an ionic crystal."], "structure": {"cell": {"a": 9.295, "c": 5.925}, "sites": [["Cd", "8g", 0.1037, 0.2904, 0.4998], ["Be", "2a", 0, 0, 0], ["Se", "2c", 0, 0.5, 0.25], ["Se", "8g", 0.085, 0.8199, 0.7842]], "relaxed_in": "r²SCAN+rVV10", "starting_structure": "a calculated one, made by putting other elements into a structure from the Materials Project or the Crystallography Open Database and relaxing it with the learned potential PET-OMat"}, "values": {"band_gap_eV": 1.97, "gap_type": "direct", "valence_top_at": "Γ", "conduction_bottom_at": "Γ", "least_direct_gap_eV": 1.97, "band_gap_with_spin_orbit_eV": 1.83, "least_direct_gap_with_spin_orbit_eV": 1.83}, "ground_state": {"method": "r²SCAN+rVV10", "program": "dft", "energy_above_hull_meV_per_atom": 15, "band_gap_eV": 1.48, "magnetic_order": "none"}, "run_times": {"this_property": ["HSE06 single point, 2 runs (10 atoms): 33 s (45 k-points) and 48 s (81 k-points) on 16 vCPUs (AMD EPYC).", "r²SCAN+SOC single point with band energies (10 atoms, 32 k-points, with a search for the band edges): 88 s on 16 vCPUs (AMD EPYC).", "HSE06+SOC single point (10 atoms, 45 k-points): 5.6 min on 16 vCPUs (Intel Xeon).", "r²SCAN single point, 2 runs (10 atoms): 5 s (32 k-points) and 12 s (160 k-points) on 4 vCPUs (AMD EPYC).", "r²SCAN single point with band energies, 2 runs (10 atoms, 32 k-points): 10 s (bands at 3 k-points) and 16 s (bands at 42 k-points) on 4 vCPUs (AMD EPYC).", "Together these used 2.3 vCPU-hours."]}}